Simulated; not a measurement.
{"formula": "HfCr2", "space_group": "Fd-3m", "property": "orbital make-up of the electronic states", "method": {"name": "r²SCAN, with Löwdin's projections of the states", "program": "our DFT code", "known_error": "In our tests on 61 crystals, our DFT code and VASP agreed within 0.05 eV on a centre and 1 point on a share nine times in ten, but another choice of orbitals often changes a share by 10 to 60% of itself, and typically moves a centre by 0.1 eV, or by 0.3 for an early metal's d and 0.7 for a metal's p."}, "notes": ["Our DFT code projects the states on free atoms' orbitals, made orthogonal by Löwdin's method, and our own script averages over energy, so counts and shares are approximate.", "A shell's centre is the mean energy of the middle 80% of its filled states, over all its element's atoms, and its marks are the means around their 10% and 90% points. Its count includes its share of the bonds, so a formally empty shell has one too.", "Energies are from the Fermi level, and states are counted down to −17 eV. A shell may have gaps between its marks, so its centre is a mean and needn't be a level. Weight in a distant band can pull a mark far out, and the centre too.", "Densities of states are of both spins, and are converged to about 5%, except beside narrow peaks and in dips. Those at the Fermi level are averaged over about 0.1 eV, so beside a steep edge they take in its tail.", "The rest of the states lies in shells that aren't named, such as most elements' outer s, or in no orbital, as between the atoms. Most metals' empty p shells aren't projected on, so their neighbours' counts and shares take in part of that weight.", "These states are calculated without spin–orbit coupling, which would split Hf 5d.", "The remaining notes are on the crystal's structure and ground state.", "r²SCAN puts the magnetic metals Cr, Fe and Co too low in energy beside many of their compounds, so one that has been made can seem unstable, most of all where that element is among its competing phases.", "r²SCAN can give a metal moments that are too large, or that the real one lacks, and can choose the wrong order."], "caution": "The crystal's structure or ground state is in some doubt; see the notes after the results.", "values": {"filled_shells": {"Hf 5d": {"electrons_per_atom": 3.1, "centre_eV": -1.63, "lower_mark_eV": -3.6, "upper_mark_eV": -0.3}, "Cr 3d": {"electrons_per_atom": 5.1, "centre_eV": -1.76, "lower_mark_eV": -3.3, "upper_mark_eV": -0.5}}, "states_at_the_fermi_level_per_eV_per_atom": 0.43, "mean_states_per_eV_per_atom_in_ranges_from_the_fermi_level": {"−1.5 to 0 eV": 1.36, "−0.3 to 0 eV": 1.03, "0 to 0.3 eV": 0.39, "0 to 1.5 eV": 0.9}, "shares_at_the_fermi_level_percent": {"Cr 3d": 56, "Hf 5d": 31, "the rest": 13}, "states_at_the_fermi_level_per_eV_per_atom_of_its_element": {"Hf 5d": 0.4, "Cr 3d": 0.36}}, "structure": {"origin_choice": 2, "cell": {"a": 7.224}, "sites": [["Hf", "8a", 0.125, 0.125, 0.125], ["Cr", "16d", 0.5, 0.5, 0.5]], "relaxed_in": "r²SCAN", "starting_structure": "a calculated one from the Materials Project"}, "ground_state": {"method": "r²SCAN", "program": "our DFT code", "energy_above_hull_meV_per_atom": 85, "magnetic_order": "antiferromagnetic"}, "notes_on_the_results": {"notes": ["Within 1.5 eV of the Fermi level the density of states, per eV and atom and averaged over about 0.1 eV, is highest (1.94) at the lower end of that range. Within 1.5 eV of the Fermi level it is lowest (0.34) at +0.10 eV.", "The remaining notes are on the crystal's structure and ground state.", "In its magnetic order, a distortion strains the crystal by up to 2.7% and shifts atoms by up to 0.03 Å, which is averaged out in the structure that is given."]}, "run_times": {"this_property": ["Our DFT code, r²SCAN single point with density of states (12 atoms, 245 k-points, 1,521-point k-mesh for the density of states, spin-polarised): 45 s on 16 vCPUs (AMD EPYC)."]}}